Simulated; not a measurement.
{"formula": "FeCO3", "space_group": "R-3c", "property": "a calculation that gave no result", "of": "relaxed structure and ground state", "method": {"name": "r²SCAN", "program": "ABINIT 10.8.3", "in_general": "The crystal is relaxed with density functional theory in ABINIT, a plane-wave PAW code, using r²SCAN, a meta-GGA functional, with spin. DFT starts from a learned potential's guess (PET-MAD or PET-OMat) where that lies near the starting structure, and from the starting structure too where the guess goes far. A few collinear magnetic orders are tried wherever a moment survives, and the relaxation keeps the starting symmetry unless such an order lowers it. All this is at 0 K, for perfectly ordered crystals, without zero-point energy, spin–orbit coupling, a Hubbard U or long-range dispersion forces. ABINIT's PAW files are the JTH set, which was made with PBE."}, "notes": ["Its times may leave out other runs that it had begun."], "structure": {"relaxed_in": null, "starting_structure": "a measured one from the Crystallography Open Database", "before_relaxation": {"space_group": "R-3c", "cell": {"a": 4.687, "c": 15.383}, "sites": [["Fe", "6b", 0, 0, 0], ["C", "6a", 0, 0, 0.25], ["O", "18e", 0.2743, 0, 0.25]]}}, "notes_on_the_results": {"notes": ["The electrons did not reach self-consistency."]}, "run_times": {"this_calculation": ["ABINIT, r²SCAN single point, 11 runs: from 92 s (10 atoms, 196 k-points, light settings) to 4.2 h (20 atoms, 100 k-points, spin-polarised, light settings) on 16 vCPUs (AMD EPYC), summing to 6.9 h.", "The learned potential PET-OMat, finite-difference Hessian to precondition DFT's relaxation, 5 runs: from 9 s (20 atoms) to 12 s (10 atoms) on 4 vCPUs, summing to 53 s.", "ABINIT, r²SCAN relaxation, 5 runs (spin-polarised): from 27 min (10 atoms, 480 k-points, 2 steps) to 2.3 h (20 atoms, 60 k-points, 3 steps) on 16 vCPUs (AMD EPYC), summing to 5.0 h.", "ABINIT, r²SCAN single point, with its SCF unconverged, 10 runs (spin-polarised): from 64 min (10 atoms, 196 k-points, light settings) to 6.3 h (20 atoms, 100 k-points, light settings) on 16 vCPUs, summing to 48 h.", "ABINIT, check of an input that wasn't run, unfinished, 5 runs: 2 s each on 16 vCPUs (AMD EPYC), summing to 10 s.", "ABINIT, r²SCAN single point, unfinished (40 atoms, 64 k-points, spin-polarised, light settings): 8.0 h on 16 vCPUs (AMD EPYC).", "Together these used 1085 vCPU-hours."]}}